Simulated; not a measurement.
{"formula": "La3Si4", "space_group": "Cmcm", "property": "optical response and colour of a metal", "method": {"name": "r²SCAN", "program": "dft", "known_error": "In our tests on 21 metals, its reflectance near 633 nm missed the measured one by 4 percentage points in the median, but by 19 to 28 in copper, TiN and AuAl₂, and in an earlier test by 38 in VN."}, "notes": ["The spectrum is that of independent particles, without local fields or spin–orbit coupling. The free electrons' damping isn't calculated, but taken as 0.1 eV. The transitions between bands are smeared by 0.1 eV, and their lifetimes, which would smooth peaks and dips, are left out.", "A reflectance is a flat surface's at normal incidence, and the colour is that of its mirror reflection in daylight. They and ε are means over polarisations. The film is free-standing and has that mean ε, and the sunlight is AM1.5G. The sphere is far smaller than the wavelength, and a value for a range is a mean over photon energy.", "r²SCAN misplaces the f levels of La, so the transitions from or to them are unreliable.", "The lowest plasmon is taken as the first energy at which ε₁ rises through zero with an ε₂ under 2, or under 5 if that zero is sharp. The strongest peak of energy loss can lie far higher. Over 8 eV ε₁ often grazes zero, so the plasmon can be many eV wide, and another zero could have counted. Its energy hasn't been tested against measurement."], "caution": "The crystal's structure or ground state is in some doubt; see the notes after the results.", "values": {"unscreened_plasma_energy_of_free_electrons_eV": 2.48, "least_unscreened_plasma_energy_over_polarisations_eV": 1.92, "polarisation_of_plasmon_and_onset": "along c", "lowest_plasmon_eV": 13.66, "interband_onset_eV": null, "reflectance_percent": {"450 nm": 54, "550 nm": 54, "633 nm": 55, "650 nm": 56}, "permittivity_at_633_nm": {"ε1": 3.3, "ε2": 23}, "interband_ε2": {"0.5 eV": 29, "0.75 eV": 29, "1 eV": 30, "1.25 eV": 30, "1.5 eV": 29, "2 eV": 23, "3 eV": 14, "5 eV": 9.6}, "colour_CIELAB": {"L*": 78, "a*": 0, "b*": 1, "C*": 1}, "sunlight_absorbed_by_an_opaque_piece_percent": 45, "daylight_through_a_10_nm_film_percent": 20, "width_of_hyperbolic_range_eV": 0.0, "absorption_of_a_small_sphere_in_water_um2_per_um3": {"400 to 700 nm": 14, "700 to 1350 nm": 3.7}, "mean_interband_ε2_from_800_to_2500_nm": 30}, "structure": {"cell": {"a": 4.304, "b": 11.092, "c": 14.184}, "sites": [["La", "4c", 0, 0.0111, 0.25], ["La", "8f", 0, 0.3108, 0.097], ["Si", "4a", 0, 0, 0], ["Si", "4c", 0, 0.7234, 0.25], ["Si", "8f", 0, 0.4025, 0.6084]], "relaxed_in": "r²SCAN", "starting_structure": "a guess, made by putting other elements into another crystal's structure, and relaxing or resizing it with learned potentials"}, "ground_state": {"method": "r²SCAN", "program": "dft", "energy_above_hull_meV_per_atom": 99, "magnetic_order": "none"}, "notes_on_the_results": {"notes": ["The free electrons' plasma energy is 2.48 eV (2.1 along a, 1.9 along b and 3.2 along c). The plasmon is given for light polarised along c, where the crystal conducts best. That polarisation's ε₁ first rises through zero at 0.53 eV, but with an ε₂ of 48 that is too damped to count as a plasmon. The lowest zero that is sharp, or has little loss, is the plasmon at 13.66 eV.", "For light polarised along c, the ε₂ of the transitions between bands is already over 1 at 0.3 eV, the lowest energy that is looked at, so no onset is given. A clear window, in which it stays under 1 just above the plasmon, is looked for only where the plasmon lies under 5 eV.", "At 633 nm, by axis, ε is 9.6 + 27i along a, 2.6 + 22i along b and −2.5 + 21i along c. Depending on the polarisation, it reflects 54% along a, 53% along b and 57% along c, a contrast of 4 points.", "The absorption of a small sphere of it in water has no strong, clear peak between 0.5 and 5 eV, but rises to 56 μm² per μm³ by 5 eV. The sphere's plasmon needs ε₁ near −3.5 and a small ε₂.", "From 2.85 eV to 4.01 eV, ε₁ is negative for one polarisation and positive for another, and that is the widest of several such stretches. But to count as hyperbolic it has to be larger in size than ε₂ in both, and no such range is 0.05 eV wide. Within that stretch it comes nearest at 3.08 eV, where ε is −3.6 + 16i along a, 2.3 + 12i along b and −0.72 + 12i along c.", "The remaining notes are on the crystal's structure and ground state.", "The crystal lies 99 meV per atom above another structure of this formula, one from Alexandria in space group Immm."]}, "run_times": {"this_property": ["r²SCAN single point with independent-particle optics (14 atoms, 225 k-points, 216 bands, k·p interpolation between the k-points): 85 s on 16 vCPUs (Intel Xeon)."]}}